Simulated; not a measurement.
{"formula": "ScTi2N2", "space_group": "Immm", "property": "vacancy", "of": {"defect": "Sc vacancy", "ends_as": "Ti on Sc's site, 4.3 Å from a vacancy of Ti", "charge": 0}, "method": {"name": "r²SCAN supercell, relaxed in a fixed cell", "program": "dft", "known_error": "In 25 pure metals the vacancy's energy was 0.3 eV from the measured one on average and up to 1.1 eV off; no alloy or metallic compound was checked, and of magnetic compounds only two oxides, whose O vacancies were 0.3 and 0.9 eV too high."}, "notes": ["It is in a supercell of 75 atoms that repeats every 9.6 Å.", "In the compound the chemical potential of Sc is at most its element's, and wherever it is lower, the vacancy costs less by as much."], "structure": {"cell": {"a": 3.111, "b": 4.126, "c": 9.604}, "sites": [["Sc", "2a", 0, 0, 0], ["Ti", "4i", 0, 0, 0.3107], ["N", "4j", 0.5, 0, 0.1678]], "relaxed_in": "r²SCAN", "starting_structure": "a calculated one from the Alexandria database"}, "values": {"formation_energy_with_its_atom_put_in_its_element_eV": 3.64, "the_same_with_no_atom_moved_eV": 4.86, "element_as": "hcp Sc (space group P6_3/mmc, ferromagnetic in r²SCAN, unlike the real metal; the moments lower that metal by about 40 meV per Sc atom)", "change_of_net_moment_muB": 0.0}, "ground_state": {"method": "r²SCAN", "program": "dft", "energy_above_hull_meV_per_atom": 49, "magnetic_order": "none"}, "notes_on_the_results": {"notes": ["Relaxing moves the nearest atoms: 4 N by 0.03 to 0.18 Å inwards. One Ti atom moves into the empty site and leaves its own, so the defect is an antisite, 4.3 Å from a vacancy of Ti. The distances that shorten by 0.4 Å or more, to under 3.6 Å, are 1 Ti–Ti from 6.73 to 2.92 Å, 1 N–Ti from 6.55 to 2.14 Å, 1 Sc–Ti from 6.90 to 3.06 Å, 2 N–Ti from 4.86 to 2.17 Å, 2 Ti–Ti from 7.01 to 3.11 Å, 2 Ti–Ti from 5.45 to 3.13 Å and 2 more, which may include new bonds.", "A learned potential (PET-OMat) gave DFT its first guess, and found no other low minimum by pushing the atoms around this vacancy. The potential also relaxed nearby atoms of other elements into the empty site. Only its lowest result was a further starting structure for DFT, with one Ti moved in from 4.3 Å away, though the nearest Ti lies at 3.0 Å. That led to the lowest form. No run began with a new bond between the anions around the site that the Ti left, which might lower the form with the moved Ti. A form with the site still empty could persist behind a barrier, which wasn't calculated. Such a search can miss a still lower form. Also relaxed: the same site from its first guess, 0.72 eV higher (its largest move is N's 0.10 Å)."]}, "run_times": {"this_property": ["The learned potential PET-OMat, relaxations of a supercell with a vacancy (74 atoms, 1 defect position): 36 s on 16 vCPUs (Intel Xeon).", "r²SCAN relaxation in a fixed cell (74 atoms, 3×3×3 k-mesh, 5 steps): 51 s on 16 vCPUs (Intel Xeon).", "r²SCAN single point, 3 runs (74 atoms): from 61 s (3×3×3 k-mesh, spin-polarised) to 80 s (144 k-points) on 16 vCPUs (Intel Xeon), summing to 3.5 min.", "r²SCAN single point (74 atoms, 3×3×3 k-mesh): 55 s on 4 vCPUs (Intel Xeon 6975P-C).", "r²SCAN single point, 4 runs: from 17 s (5 atoms, 2,160 k-points) to 6.7 min (74 atoms, 3×3×3 k-mesh, spin-polarised) on 16 vCPUs, summing to 16 min.", "r²SCAN single point (5 atoms, 405 k-points): 8 s on 4 vCPUs (Intel Xeon Platinum 8488C).", "r²SCAN relaxation in a fixed cell, 2 runs (3×3×3 k-mesh, 5 steps): 81 s (74 atoms) and 5.2 min (75 atoms) on 16 vCPUs (Intel Xeon).", "Together these used 7.3 vCPU-hours.", "Its runs, timed or not, include those on the perfect crystal, but not any shared ones behind its element's energy.", "Besides those, the learned potential PET-OMat, relaxations with an atom of another element moved into the empty site: 19 min on 16 vCPUs (AMD EPYC), for 64 vacancies at once."]}}